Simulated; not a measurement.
{"formula": "AgZn4Ga5", "space_group": "C2/m", "property": "electric field gradients and quadrupole couplings", "method": {"name": "r²SCAN", "program": "dft", "known_error": "In our tests on 74 crystals, 83 quadrupole couplings of various elements lay typically 10% from the measured ones, and within 25% four times in five, though small ones can be far off."}, "notes": ["The gradients are for atoms at rest. Vzz is the tensor's principal value of largest size. A coupling is the size of eQVzz/h, for the isotope's tabulated quadrupole moment Q (Stone, IAEA, INDC(NDS)-0833, 2021). A site's number counts its element's sites in the structure's order."], "caution": "Some of these results are doubtful; see the notes after them.", "structure": {"cell": {"a": 13.946, "b": 2.908, "c": 8.253, "beta": 92.17}, "sites": [["Ag", "2a", 0, 0, 0], ["Zn", "4i", 0.1915, 0, 0.0848], ["Zn", "4i", 0.4227, 0, 0.7303], ["Ga", "2c", 0, 0, 0.5], ["Ga", "4i", 0.2411, 0, 0.6356], ["Ga", "4i", 0.386, 0, 0.2044]], "relaxed_in": "r²SCAN", "starting_structure": "a calculated one from the Alexandria database"}, "values": {"sites": {"Ag": {"Vzz_1e21_V_per_m2": -0.9, "asymmetry": 0.06}, "Zn1": {"Vzz_1e21_V_per_m2": -3.24, "asymmetry": 0.31, "isotope": "67Zn", "quadrupole_coupling_size_MHz": 9.57, "highest_NQR_line_MHz": 2.82}, "Zn2": {"Vzz_1e21_V_per_m2": -2.4, "asymmetry": 0.06, "isotope": "67Zn", "quadrupole_coupling_size_MHz": 7.07, "highest_NQR_line_MHz": 2.12}, "Ga1": {"Vzz_1e21_V_per_m2": 9.8, "asymmetry": 0.91, "Vzz_axis": "at 88° to its shortest bond (to Zn)", "isotope": "69Ga", "quadrupole_coupling_size_MHz": 40.5, "highest_NQR_line_MHz": 22.9}, "Ga2": {"Vzz_1e21_V_per_m2": -2.4, "asymmetry": 0.79, "Vzz_axis": "at 65° to its shortest bond (to Zn)", "isotope": "69Ga", "quadrupole_coupling_size_MHz": 9.94, "highest_NQR_line_MHz": 5.46}, "Ga3": {"Vzz_1e21_V_per_m2": -5.24, "asymmetry": 0.69, "Vzz_axis": "at 34° to its shortest bond (to Ga)", "isotope": "69Ga", "quadrupole_coupling_size_MHz": 21.7, "highest_NQR_line_MHz": 11.7}}}, "ground_state": {"method": "r²SCAN", "program": "dft", "energy_above_hull_meV_per_atom": 93, "magnetic_order": "none"}, "notes_on_the_results": {"notes": ["At Ga2, a coarser mesh of k-points changes the gradient by 11%.", "At Ga3, a coarser mesh of k-points changes the gradient by 5%.", "By Löwdin's projections, Ga1's p orbital along the axis of Vzz holds 0.47 electrons, and the two across it 0.88 each on average; Ga2's p orbital along the axis of Vzz holds 0.71 electrons, and the two across it 0.76 each on average; Ga3's p orbital along the axis of Vzz holds 0.90 electrons, and the two across it 0.77 each on average. These counts move charge from anions to cations, so they compare only between sites with like neighbours, and to about 0.03 electron. In our tests such counts followed large changes of a gradient, but not always those of about 10%.", "At Ag, Zn1 and Zn2, a coarser mesh of k-points may change the gradient by up to a quarter, or by 0.04 × 10²¹ V/m² where it is small.", "Where the asymmetry is near 1, Vzz's sign and axis say little."]}, "run_times": {"this_property": ["r²SCAN single point with electric field gradients, 2 runs (10 atoms): 27 s (1,250 k-points) and 46 s (2,450 k-points) on 16 vCPUs (AMD EPYC).", "r²SCAN single point (10 atoms, 540 k-points): 15 s on 16 vCPUs (AMD EPYC).", "Together these used 23 vCPU-minutes."]}}